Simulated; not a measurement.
{"formula": "KGaCr2O8", "space_group": "C2/m", "property": "dielectric response", "method": {"name": "r²SCAN perturbation theory, at 0 K", "program": "dft", "known_error": "In our tests against measurements, in r²SCAN, electronic permittivities under 5, in transition metals' compounds, were typically 10% off (4 crystals), and static ones under 20 were 4% off (85, mostly measured at room temperature)."}, "notes": ["The indices and the reflectance, at normal incidence, hold well below the gap and above the vibrations, and the polarisability is by Clausius and Mossotti's relation. A single permittivity is a mean over directions, and the single index and the reflectance follow from the mean electronic permittivity. The principal indices are listed lowest first, and the birefringence is their spread.", "Tensors have x along a and y in the plane of a and b, and a Born tensor is that of the atom at its site's listed position, with a row for each direction of the field. An element's sites are numbered in the structure's order.", "The listed frequencies are harmonic, at Γ and transverse, with each degenerate set given once. Stability away from Γ wasn't calculated.", "The remaining notes are on the crystal's structure and ground state.", "In a chromate or an alkali metal's vanadate, the gap in r²SCAN can be too wide, as four were by 15 to 23% in our tests."], "values": {"static_permittivity": 7.69, "electronic_permittivity": 3.3, "ionic_permittivity": 4.39, "refractive_index": 1.82, "principal_refractive_indices": [1.738, 1.818, 1.892], "birefringence": 0.154, "reflectance_below_the_gap": 0.084, "electronic_polarisability_Å3_per_formula_unit": 18.4, "static_permittivity_tensor": [[8.02, 0, 0.07], [0, 9.68, 0], [0.07, 0, 5.37]], "electronic_permittivity_tensor": [[3.3, 0, -0.02], [0, 3.58, 0], [-0.02, 0, 3.02]], "born_charges_e": [{"site": "K", "mean": 1.3, "tensor": [[1.09, 0, 0.18], [0, 1.29, 0], [-0.11, 0, 1.53]]}, {"site": "Ga", "mean": 4.25, "tensor": [[4.59, 0, -1.36], [0, 5.22, 0], [0.86, 0, 2.93]]}, {"site": "Cr", "mean": 3.24, "tensor": [[3.22, 0, 0.46], [0, 3.57, 0], [-0.3, 0, 2.93]]}, {"site": "O1", "mean": -1.51, "tensor": [[-2.57, 0, -1.26], [0, -0.68, 0], [-1.13, 0, -1.28]]}, {"site": "O2", "mean": -1.12, "tensor": [[-0.74, 0, 0.55], [0, -0.45, 0], [0.77, 0, -2.16]]}, {"site": "O3", "mean": -1.69, "tensor": [[-1.37, -1.16, 0.42], [-1.17, -2.84, 0.54], [0.14, 0.47, -0.86]]}], "infrared_active_frequencies_cm-1": [73, 81, 130, 142, 176, 195, 220, 255, 318, 359, 368, 407, 460, 468, 860, 885, 960, 992], "permittivity_that_each_adds": [0.37, 0.23, 0.4, 0.0, 0.11, 1.09, 0.82, 0.31, 0.14, 0.02, 0.04, 0.07, 0.02, 0.05, 0.33, 0.17, 0.12, 0.09], "other_optical_frequencies_cm-1": [93, 119, 137, 144, 203, 286, 377, 401, 403, 413, 443, 814, 866, 967, 1041], "highest_polar_longitudinal_frequency_cm-1": 1048}, "structure": {"cell": {"a": 8.53, "b": 5.441, "c": 7.676, "beta": 95.2}, "sites": [["K", "2a", 0, 0, 0], ["Ga", "2c", 0, 0, 0.5], ["Cr", "4i", 0.3757, 0, 0.7038], ["O", "4i", 0.2288, 0, 0.552], ["O", "4i", 0.3165, 0, 0.8951], ["O", "8j", 0.0162, 0.2485, 0.3181]], "relaxed_in": "r²SCAN", "starting_structure": "a calculated one from the Materials Cloud three-dimensional crystals database, as copied in the data set Massive Atomic Diversity"}, "ground_state": {"method": "r²SCAN", "program": "dft", "energy_above_hull_meV_per_atom": 0, "magnetic_order": "none"}, "notes_on_the_results": {"notes": ["Of the 4.39 that the ions add to the mean permittivity, 1.09 comes from the vibration at 195 cm⁻¹ (kinetic energy 59% O and 33% Ga), 0.82 from that at 220 cm⁻¹ (69% Ga, 18% O and 13% Cr) and 0.40 from that at 130 cm⁻¹ (57% O and 27% K). The lowest vibration that adds 0.1 or more is at 73 cm⁻¹ (85% K), and adds 0.37. The polar vibrations' mean frequency, weighted by what each adds and taken over inverse squares, is 154 cm⁻¹.", "The lowest optical vibration's kinetic energy is 85% K, and the highest one's 69% O and 31% Cr.", "The structure's symmetry forbids piezoelectricity."]}, "run_times": {"this_property": ["r²SCAN DFPT Γ-point phonons, permittivity and Born charges with their ground state (12 atoms, 96 k-points, further k-points of its own for the field's response): 33 s on 16 vCPUs (Intel Xeon)."]}}